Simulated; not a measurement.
{"formula": "ErSI", "space_group": "Pmmn", "property": "electric field gradients and quadrupole couplings", "method": {"name": "r²SCAN+rVV10", "program": "our DFT code", "known_error": "In our tests on 74 crystals, 83 quadrupole couplings of various elements lay typically 10% from the measured ones, and within 25% four times in five, though small ones can be far off."}, "notes": ["The gradients are for atoms at rest. Vzz is the tensor's principal value of largest size. A coupling is the size of eQVzz/h, for the isotope's tabulated quadrupole moment Q (Stone, IAEA, INDC(NDS)-0833, 2021).", "Spin–orbit coupling is left out, which can move the gradients at and beside I. In our tests it moved some heavy elements' by next to nothing, and Bi's in Bi₂Se₃ by over half.", "Any hyperfine field from the 4f moments of Er is left out.", "The remaining notes are on the crystal's structure and ground state.", "Er is calculated as trivalent, with its 4f electrons held in the core, so their moment and levels are left out. Its PAW file is pslibrary's, regenerated with an added f projector that was set by agreement with VASP.", "The gap in r²SCAN+rVV10 is usually too narrow, but the 4f levels that are left out, above all Pr's and Tb's, can really lie inside a wide gap, and make the real one narrower still.", "With spin–orbit coupling a gap in r²SCAN+rVV10 is usually too narrow, so it needn't be nearer the real one than the gap without.", "The ground state's values with spin–orbit coupling are our DFT code's without it, plus the changes that VASP finds in r²SCAN, since our DFT code can't add it with our PAW files that hold 4f electrons in the core."], "caution": "The crystal's structure or ground state is in some doubt; see the notes after the results.", "structure": {"origin_choice": 2, "cell": {"a": 4.11, "b": 5.286, "c": 9.118}, "sites": [["Er", "2a", 0.25, 0.25, 0.12], ["S", "2b", 0.25, 0.75, 0.073], ["I", "2b", 0.25, 0.75, 0.6405]], "relaxed_in": "r²SCAN+rVV10", "starting_structure": "a calculated one, made by putting other elements into a structure from the Materials Project or the Crystallography Open Database and relaxing it with the learned potential PET-OMat"}, "values": {"sites": {"Er": {"Vzz_1e21_V_per_m2": null}, "S": {"Vzz_1e21_V_per_m2": -0.46, "asymmetry": 0.79, "isotope": "33S", "quadrupole_coupling_size_MHz": 0.775, "highest_NQR_line_MHz": 0.426}, "I": {"Vzz_1e21_V_per_m2": -11.8, "asymmetry": 0.15, "Vzz_axis": "along b", "isotope": "127I", "quadrupole_coupling_size_MHz": 196, "highest_NQR_line_MHz": 58.6}}}, "ground_state": {"method": "r²SCAN+rVV10", "program": "our DFT code", "energy_above_hull_meV_per_atom": 0, "magnetic_order_without_4f_moments": "none"}, "notes_on_the_results": {"notes": ["In 10²¹ V/m², Vzz comes out as +2.83 (asymmetry 0.28) at Er. That isn't given as a value, since the 4f electrons are frozen as a round shell, which leaves out their own gradient.", "By Löwdin's projections, I's p orbital along the axis of Vzz holds 1.84 electrons, and the two across it 1.73 each on average. These counts move charge from anions to cations, so they compare only between sites with like neighbours, and to about 0.03 electron. In our tests an imbalance of under 0.2 electron followed the gradient poorly.", "The remaining notes are on the crystal's structure and ground state.", "Learned potentials relaxed some other structures of this formula and put them higher, and DFT didn't calculate them, so one may still be lower.", "The ground state's band edges weren't searched for again with spin–orbit coupling, so its gap with that may be too wide."]}, "run_times": {"this_property": ["Our DFT code, r²SCAN+rVV10 single point with electric field gradients (6 atoms, 180 k-points): 22 s on 4 vCPUs (Intel Xeon).", "Our DFT code, r²SCAN+rVV10 single point (6 atoms, 180 k-points): 28 s on 4 vCPUs (Intel Xeon).", "Together these used 3.3 vCPU-minutes."]}}